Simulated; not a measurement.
{"formula": "FrFePO4·6H2O", "space_group": "Imm2", "property": "band gap", "method": {"name": "HSE06, without phonons or spin–orbit coupling, but for the values that name the coupling", "program": "dft", "known_error": "In our tests on 44 magnetic insulators of 3d metals, HSE06 missed the measured gap, mostly an edge of absorption, by 0.7 eV on average, and was usually too wide."}, "notes": ["The least direct gap is taken within one spin.", "Excitations within a partly filled d shell can absorb light far below this gap.", "That is with the moments along c, and is only an estimate, since a magnet's band edges may be other states in the two methods.", "Coordinates of k are in the reciprocal axes of the conventional cell.", "The remaining notes are on the crystal's structure and ground state.", "Nearly all the compounds of Fr from which the hull is built are copies of like elements' compounds, so a missing competing phase is likelier than usual.", "r²SCAN+U can choose the wrong magnetic order, or give one to a crystal that really has none.", "With a U, an order of the d orbitals can distort a crystal far more than it really does."], "caution": "The crystal's structure or ground state is in some doubt; see the notes after the results.", "structure": {"cell": {"a": 7.009, "b": 7.206, "c": 10.126}, "sites": [["Fr", "2a", 0, 0, 0], ["Fe", "2b", 0, 0.5, 0.2555], ["H", "4c", 0.3839, 0, 0.4855], ["H", "4d", 0, 0.3841, 0.5156], ["H", "8e", 0.1741, 0.201, 0.6903], ["H", "8e", 0.2132, 0.1824, 0.3071], ["P", "2a", 0, 0, 0.4912], ["O", "2b", 0, 0.5, 0.0411], ["O", "2b", 0, 0.5, 0.4631], ["O", "4c", 0.1799, 0, 0.4025], ["O", "4d", 0, 0.1749, 0.5797], ["O", "8e", 0.2223, 0.3003, 0.2569]], "relaxed_in": "r²SCAN+U (U = 2.5 eV on Fe)", "starting_structure": "a guess, made by putting other elements into another crystal's structure, with its cell estimated from like compounds, by learned potentials and a fit to DFT's volumes"}, "values": {"band_gap_eV": 3.58, "gap_type": "between opposite spins", "valence_top_at": "zone-boundary point k = (0.5, 0, 0.5)", "conduction_bottom_at": "Γ", "least_direct_gap_eV": 3.65, "least_direct_gap_at": "Γ", "band_gap_with_spin_orbit_eV": 3.58, "sizes_of_the_largest_moments_within_atomic_spheres_μB": {"Fe": 3.52}}, "ground_state": {"method": "r²SCAN+U", "program": "dft", "energy_above_hull_meV_per_atom": 0, "band_gap_eV": 3.02, "band_gap_with_spin_orbit_eV": 3.02, "magnetic_order": "ferromagnetic", "kind_of_order_is_decided_in_this_method": false}, "notes_on_the_results": {"notes": ["The valence top is in the minority spin, and the conduction bottom in the other.", "Spin–orbit coupling doesn't change the gap in r²SCAN+U on this structure, and so is taken not to change HSE06's.", "The remaining notes are on the crystal's structure and ground state.", "The crystal's relaxation began in space group F-43m with 25 atoms in the primitive cell, and didn't keep that symmetry.", "The lowest calculated mixture of competing phases rests on the fitted energy of Fe, with which that metal's compounds are usually off by 0.1 eV for each of its atoms, and seldom by over 0.3. Alloys and other metal-rich compounds of Fe are left out in r²SCAN+U, and one of them might lower the mixture.", "The magnetic order is undecided, since the lowest states are too close to rank with confidence. The spins lie 7.0 Å or more apart and hardly couple, so they would be paramagnetic at all but the lowest temperatures."]}, "run_times": {"this_property": ["HSE06 single point with band energies (25 atoms, 3×3×3 k-mesh, bands at 6 k-points, spin-polarised): 52 s on 16 vCPUs (Intel Xeon)."]}}